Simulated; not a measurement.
{"formula": "Bi4Ge3O12", "space_group": "I-43d", "property": "point defect", "of": {"defect": "Ge vacancy"}, "method": {"name": "HSE06 supercell at one k-point, with the atoms held where r²SCAN left them after a search in PBEsol, and corrected for its size", "program": "VASP 6.6.1, with our DFT code for the band gap and the permittivities, and pydefect 0.10.1 for the correction"}, "notes": ["At a charge of −2 or above, the vacancy's holes can bond the anions around it in many ways. So further starting structures brought those anions together, or moved one towards the empty site. The most promising new structures, if any, were also relaxed in r²SCAN, and count where it finds them clearly lower. A still lower one isn't ruled out.", "Only the nearest neighbours are listed, so longer bonds may be left out.", "In such a compound of Bi, HSE06's gap may be too wide as well as too narrow, and the levels' depths err with it.", "The remaining notes are on the crystal's structure and ground state.", "With spin–orbit coupling a gap in r²SCAN is usually too narrow, so it needn't be nearer the real one than the gap without."], "caution": "Some of these results are doubtful; see the notes after them.", "structure": {"cell": {"a": 10.543}, "sites": [["Bi", "16c", 0.0865, 0.0865, 0.0865], ["Ge", "12a", 0.375, 0, 0.25], ["O", "48e", 0.0383, 0.1237, 0.6804]], "relaxed_in": "r²SCAN", "starting_structure": "a measured one from the Crystallography Open Database"}, "values": {"host_band_gap_eV": 4.96, "stable_charges": null, "transition_levels": [{"charges": "+3/+2", "above_valence_band_eV": 1.14, "below_conduction_band_eV": 3.81}, {"charges": "+2/0", "above_valence_band_eV": 1.55, "below_conduction_band_eV": 3.41}, {"charges": "0/-1", "above_valence_band_eV": 1.73, "below_conduction_band_eV": 3.22}, {"charges": "-1/-4", "above_valence_band_eV": null, "below_conduction_band_eV": null}]}, "ground_state": {"method": "r²SCAN", "program": "our DFT code", "energy_above_hull_meV_per_atom": 0, "magnetic_order": "none"}, "notes_on_the_results": {"notes": ["Charges from +4 to −4 were calculated, in a supercell of 76 atoms whose images lie 10.5 Å apart. There, at one mean-value k-point, away from Γ, VASP relaxed 58 defect structures with PBEsol, and then, with r²SCAN, the best at each charge that the defect held. A relaxation stops, often at its first step in the second functional, once it is predicted to gain under 4 meV more in the first or 8 meV in the second, and that gain is counted. One that runs out of steps may have up to 50 meV left. The size correction (after Kumagai and Oba) uses a static permittivity of 15.5.", "VASP then ran HSE06 on nine of the defect's structures and on the perfect cell, with the atoms held. Those are the states that were stable in r²SCAN or might become so, and the hybrid hasn't tested any other charge. The valence-band top is the perfect cell's highest level, moved by r²SCAN's step from its k-point to the true top, and the gap of 5.0 eV is HSE06's by our DFT code. These values leave out spin–orbit coupling, which narrows the ground state's gap by 0.47 eV.", "The study in r²SCAN has these doubts. The closed shell at a charge of −2 came out unstable beside a stable open one, from whose structure it wasn't started. So a lower form or spin of it may have been missed, and its energy and levels aren't settled. The hybrid ran only on its structures, so a level beside a charge of −2 isn't settled here either.", "As the Fermi level rises through the gap, the defect's charge seems to go from +3 to +2, then 0, then −1, then −4. (+3/+2) lies 1.14 eV above the valence-band top and 3.81 eV below the conduction-band bottom. (+2/0) lies 1.55 eV above the valence-band top and 3.41 eV below the conduction-band bottom. It takes more than one electron at once, but there the charge +1 lies 0.02 eV higher, so near that a negative U isn't shown. (0/−1) lies 1.73 eV above the valence-band top and 3.22 eV below the conduction-band bottom. (−1/−4) isn't settled, and came out 2.00 eV above the valence-band top and 2.95 eV below the conduction-band bottom. It takes more than one electron at once (negative U), and there the charge −2 lies 0.38 eV higher and −3 lies 0.80 eV higher.", "Counting from the valence-band top, the study from r²SCAN's energies, in the same gap, has (+4/+3) at 0.13 eV; (+3/+1) at 1.39 eV; (+1/0) at 1.52 eV; (0/−1) at 1.65 eV; (−1/−4) at 1.88 eV. Not all of that study's levels are settled.", "At a charge of −4, one O atom nearby moves 1.3 Å away from the site, and then has 1 Ge at 2.02 Å and 2 Bi at 2.17 to 2.49 Å, while 3 other O atoms move 1.3 Å away from the site. At a charge of −1, with one unpaired electron and 94% of the atoms' spin on two O, one O atom nearby moves 1.4 Å, and then has 1 O at 1.34 Å, while 2 other O atoms move 1.3 Å away from the site. At a charge of 0, one O atom nearby moves 2.1 Å, into the empty site, and then has 2 O at 1.41 to 1.48 Å, while one other O atom moves 1.3 Å away from the site. At a charge of +2, one O atom nearby moves 1.5 Å, into the empty site, and then has 2 O at 1.38 to 1.57 Å, while one other O atom moves 1.5 Å towards the site, and 4 atoms have between them formed 3 O–O bonds of 1.38 to 1.57 Å. At a charge of +3, with one unpaired electron and 71% of the atoms' spin on two O, one O atom nearby moves 1.8 Å, into the empty site, and then has 1 O at 1.30 Å, while one other O atom moves 1.7 Å, and 4 atoms have between them formed 2 O–O bonds of 1.30 Å.", "At a charge of +3, HSE06 leaves a force of 1.8 eV/Å, net of any in the perfect cell, on an atom, so that state might gain up to some tenths of an eV by relaxing.", "The remaining notes are on the crystal's structure and ground state.", "The ground state's band edges weren't searched for again with spin–orbit coupling, so its gap with that may be too wide.", "Without spin–orbit coupling, a wide gap in r²SCAN of an oxide of Bi is typically within about 10% of the measured edge of absorption."], "on_the_method": {"known_error": "This sort of defect wasn't checked systematically, but donors' levels deeper than 0.1 eV were 0.3 eV from measured ones on average, and anion vacancies' 0.5 eV."}}, "run_times": {"this_property": ["Our DFT code, HSE06 single point with band energies (38 atoms, 2×2×2 k-mesh, bands at 2 k-points): 2.2 min on 16 vCPUs (AMD EPYC).", "Our DFT code, r²SCAN single point with band energies (38 atoms, 32 k-points, bands at 4 k-points): 41 s on 4 vCPUs (AMD EPYC).", "Our DFT code, r²SCAN DFPT Γ-point phonons, permittivity and Born charges with their ground state (38 atoms, 3×3×3 k-mesh, further k-points of its own for the field's response): 2.1 min on 16 vCPUs (AMD EPYC).", "pydefect, finite-size charge corrections, 66 runs: 2 to 4 s each on 4 vCPUs (AMD EPYC), summing to 3.0 min.", "Its runs, timed or not, include those on the perfect crystal, and the semilocal search for the defect's structures."]}}